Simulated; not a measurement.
{"formula": "YCoP", "space_group": "I4_1md", "property": "magnetocrystalline anisotropy and orbital moments", "method": {"name": "r²SCAN with spin–orbit coupling, in the projected form, by second variation, summed by tetrahedra, without the spins' canting", "program": "dft", "known_error": "On 20 ferromagnetic metals in our tests, given their measured structures and orders, it had the measured easy direction for 16 and the anisotropy constant within a factor of two for 10, but another order can reverse its sign. r²SCAN has no unique form for spins that can tilt. On 60 random magnets with small cells, in the DFT code but with smearing, older PAW data and coarser k-meshes, the spin–orbit part in its multicollinear form, which we trust less, differed from the projected form's by a median of 21%, and had the other sign for 6."}, "notes": ["The anisotropy is for 0 K, and includes the dipolar energy. We haven't tested the orbital moments against measurements.", "The remaining notes are on the crystal's structure and ground state.", "r²SCAN puts the magnetic metals Cr, Fe and Co too low in energy beside many of their compounds, so one that has been made can seem unstable, most of all where that element is among its competing phases.", "r²SCAN can give a metal moments that are too large, or that the real one lacks, and can choose the wrong order."], "caution": "The crystal's structure or ground state is in some doubt; see the notes after the results.", "values": {"anisotropy_constant_MJ_per_m3": -0.55, "anisotropy_energy_meV_per_magnetic_atom": -0.17, "easy_plane_at_right_angles_to": "c", "direction_is_clear_of_the_k_point_error": true, "spin_magnetisation_T": 0.16, "orbital_moments_μB": {"spins along c": {"Y": -0.005, "Co": 0.055}, "spins along a": {"Y": -0.007, "Co": 0.062}}}, "structure": {"cell": {"a": 3.898, "c": 13.225}, "sites": [["Y", "4a", 0, 0, 0], ["Co", "4a", 0, 0, 0.4124], ["P", "4a", 0, 0, 0.5811]], "relaxed_in": "r²SCAN", "starting_structure": "a calculated one from the Alexandria database"}, "ground_state": {"method": "r²SCAN", "program": "dft", "energy_above_hull_meV_per_atom": 163, "magnetic_order": "ferromagnetic", "kind_of_order_is_decided_in_this_method": false}, "notes_on_the_results": {"notes": ["Spin–orbit coupling is added to the collinear state by second variation. In r²SCAN the spin moments within atomic spheres are Co 0.72 μB.", "The spins lie in the plane at right angles to c. Along c they cost 0.173 meV per magnetic atom more, so K = −0.55 MJ/m³, to within about 0.08 from the k-points and how they are summed.", "In meV per magnetic atom, the energy along a less that along c is made of −0.122 from spin–orbit coupling in second variation with smearing, −0.051 from removing the smearing and +0.000 from the dipolar fields between the atoms (without a sample's shape). Half the change in each element's spin–orbit energy is Y −0.023, Co −0.097, P +0.001. That splits what two elements cause together equally between them, and would add up to the first part if second order were exact.", "Orbital moments are means over a site's atoms, projected on orthogonalised (Löwdin) atomic orbitals, in second variation, and positive where parallel to the atom's spin.", "The anisotropy field 2|K|/M would be 8.7 T, but no field, magnetic hardness or energy product is given as a value where μ₀M is under 0.2 T.", "The dipolar part is summed over the spin density of the run without spin–orbit coupling. It leaves out each atom's field on itself, taking an atom to be all the points that lie nearest to it. With touching spheres as the atoms, it would be +0.001 meV per magnetic atom, in place of +0.000.", "In its projected form, r²SCAN sees the spin density only along the direction that is being tested, so a tilt of the spins away from that direction has no exchange field. Symmetry lets the spins cant when they lie along some of these directions. The projected form leaves out the energy of that canting, which can exceed the whole anisotropy, and reverse its sign.", "The finest k-mesh has 13,824 points. The directions' energies are summed on it by tetrahedra, which have no smearing but converge more slowly with the k-mesh. The density, the spin and orbital moments and the elements' shares have a Gaussian smearing of 0.1 eV. The PAW data and the cutoff, of 561 eV, are the defaults of the DFT code.", "The remaining notes are on the crystal's structure and ground state.", "The magnetic order is undecided, since the lowest states are too close to rank with confidence."]}, "run_times": {"this_property": ["r²SCAN single point (6 atoms, 512 k-points, spin-polarised): 49 s on 4 vCPUs (Intel Xeon).", "NumPy and SciPy, dipolar sum over the spin density: 5 s on 4 vCPUs (Intel Xeon).", "r²SCAN single point with force-theorem magnetic anisotropy, continued from the converged state, 3 runs (6 atoms, 512 k-points, spin-polarised): from 88 s to 12 min (13,824-point k-mesh for the non-self-consistent bands) on 4 vCPUs (Intel Xeon), summing to 18 min.", "Together these used 74 vCPU-minutes."]}}